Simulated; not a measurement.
{"formula": "NaPrTe2", "space_group": "Fd-3m", "property": "point defect", "of": {"defect": "Nd on Pr's site"}, "method": {"name": "HSE06 supercell at one k-point, with the atoms held where r²SCAN+rVV10 left them after a search in PBEsol, and corrected for its size, with the 4f electrons of Nd held in the core, as many as Nd³⁺ has", "program": "VASP 6.6.1, with our DFT code for the band gap and the permittivities, and pydefect 0.10.1 for the correction", "known_error": "This sort of defect wasn't checked systematically, but donors' levels deeper than 0.1 eV were 0.3 eV from measured ones on average, and anion vacancies' 0.5 eV; any level at which the 4f shell of Nd gains or loses an electron is missing, and so is any charge that needs one."}, "notes": ["Charges from +2 to −2 were calculated, in a supercell of 64 atoms whose images lie 12.9 Å apart. There, at one mean-value k-point, away from Γ, VASP relaxed 15 defect structures with PBEsol, and then, with r²SCAN+rVV10, the best at each charge that the defect held. A relaxation stops, often at its first step in the second functional, once it is predicted to gain under 4 meV more in the first or 8 meV in the second, and that gain is counted. One that runs out of steps may have up to 50 meV left. The size correction (after Kumagai and Oba) uses a static permittivity of 15.7.", "The 4f electrons of Nd are held in the core, so any band edge, level or trapping that they would bring is left out.", "An electron that might trap itself beside it wasn't sought. Only the nearest neighbours are listed, so longer bonds may be left out.", "The remaining notes are on the crystal's structure and ground state.", "Pr is calculated as trivalent, with its 4f electrons held in the core, so their moment and levels are left out. Its PAW file is pslibrary's, regenerated with an added f projector that was set by agreement with VASP.", "The gap in r²SCAN+rVV10 is typically 20 to 30% too narrow, by our tests.", "With spin–orbit coupling a gap in r²SCAN+rVV10 is usually too narrow, so it needn't be nearer the real one than the gap without.", "The ground state's values with spin–orbit coupling are our DFT code's without it, plus the changes that VASP finds in r²SCAN, since our DFT code can't add it with our PAW files that hold 4f electrons in the core."], "caution": "The crystal's structure or ground state is in some doubt; see the notes after the results.", "structure": {"origin_choice": 2, "cell": {"a": 12.869}, "sites": [["Na", "16c", 0, 0, 0], ["Pr", "16d", 0.5, 0.5, 0.5], ["Te", "32e", 0.2516, 0.2516, 0.2516]], "relaxed_in": "r²SCAN+rVV10", "starting_structure": "a measured one from the Crystallography Open Database"}, "values": {"host_band_gap_eV": 1.62, "stable_charges": [0], "transition_levels": []}, "ground_state": {"method": "r²SCAN+rVV10", "program": "our DFT code", "energy_above_hull_meV_per_atom": 0, "magnetic_order_without_4f_moments": "none"}, "notes_on_the_results": {"notes": ["VASP then ran HSE06 on one of the defect's structures and on the perfect cell, with the atoms held. Those are the states that were stable in r²SCAN or might become so, and the hybrid hasn't tested any other charge. The valence-band top is the perfect cell's highest level, moved by r²SCAN's step from its k-point to the true top, and the gap of 1.6 eV is HSE06's by our DFT code. These values leave out spin–orbit coupling, which narrows the ground state's gap by 0.29 eV. The 4f electrons of Pr are held in the core, so any band edge, level or trapping that they would bring is left out.", "The defect is neutral at every Fermi level, with no level found in the gap. No positive state was found to be stable in the gap. No negative state was found to be stable in the gap.", "Counting from the valence-band top, the study from r²SCAN+rVV10's energies, in the same gap, has no level in the gap.", "At a charge of 0, it has 6 Te at 3.18 Å, where Pr had 6 Te at 3.20 Å.", "The remaining notes are on the crystal's structure and ground state.", "The ground state's band edges weren't searched for again with spin–orbit coupling, so its gap with that may be too wide."]}, "run_times": {"this_property": ["Our DFT code, r²SCAN single point, 2 runs (16 atoms): 5 s (16 k-points) and 10 s (4×4×4 k-mesh) on 4 vCPUs.", "Our DFT code, r²SCAN single point with band energies, 3 runs (16 atoms): from 9 s (16 k-points, bands at 2 k-points) to 35 s (16 k-points, bands at 22 k-points) on 4 vCPUs (Intel Xeon), summing to 59 s.", "Our DFT code, HSE06 single point (16 atoms, 3×3×3 k-mesh): 66 s on 16 vCPUs (Intel Xeon).", "Our DFT code, r²SCAN DFPT Γ-point phonons, permittivity and Born charges with their ground state (16 atoms, 4×4×4 k-mesh, 6×6×6 k-mesh for the field's response in a reduced basis): 2.1 min on one H100 GPU.", "pydefect, finite-size charge corrections, 14 runs: 2 to 3 s each on 4 vCPUs (Intel Xeon), summing to 30 s.", "Its runs, timed or not, include those on the perfect crystal, and the semilocal search for the defect's structures."]}}